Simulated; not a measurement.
{"material": "amorphous SiO₂/largely crystalline HfO₂ with an oxide layer of 75% P and 25% Li", "family": "dipole layers between amorphous silica and largely crystalline hafnia", "design": {"dopant": "Li", "codopant": "P", "share": 75}, "added_cations_1e14_per_cm2": {"Li": 1.81, "P": 5.44}, "method": "Learned potentials made this structure. NEP89 quenched the two films, and PET-MAD relaxed them, and then, with every mass set to 25 u, melted the middle of the stack at 5000 K, held it at 3200 K for 4.5 ps, cooled it to 1400 K in 9 ps and then to 100 K, and relaxed it. r²SCAN at 500 eV (PAW, Γ point, dipole correction) then relaxed it for up to 12 steps, towards 0.12 eV/Å. Atoms tagged 0 stayed where the potentials put them, and those tagged 2 moved as one body. The undoped stacks' and crystalline oxides' values were calculated beforehand in the DFT code, with the same PAW files. A threshold shift is the vacuum step of a blank, which is the same stack with a layer of HfO₂, less this stack's. In trials with P alone, no chain of bonds joined the silica to the hafnia in 3 of 16 cells. The shift of such a cell is that of two separate faces with the oxide between them, and not of a bonded gate stack.", "check_against_measurements": "This method missed its check: for six elements, differences between mean shifts were 0.32 V off, where 0.25 was allowed and predicting no change gives 0.44. That supports a large change's direction, and not its size. The other quantities are unchecked. No measured shift was compared for Li. No measured shift was compared for P.", "limits": "There is no silicon channel, gate metal or fixed charge, and the layer was put at the interface by hand. The potentials have no explicit long-range electrostatics. PET-MAD's energies favour large dipoles more than r²SCAN's do, so it probably exaggerates differences between layers. The slab's free faces can set its gap. The melt's height is fixed by an assumed volume for each oxide, which the added thickness mostly repeats.", "note": "This is one small glass. Its step scatters from glass to glass by 0.6 to 1.2 V, depending on the layer, so only the mean of many is a prediction. A state's shares are as the DFT code divides it among the atoms, and another division would give other shares.", "zero_of_the_shifts": "The blank only adds HfO₂ to HfO₂, which should shift nothing, yet its vacuum step lies 0.26 ± 0.05 V from that of the stack with no layer, for an unknown cause. So the zero of these shifts is unsure by about that much, and those from the blank were mostly more negative than the measured ones.", "threshold_shift_of_all_cells_V": {"mean": -0.681, "standard_error": 0.123, "cells": 127, "mean_from_the_stack_with_no_layer": -0.417}, "r2SCAN": {"vacuum_step_hafnia_less_silica_eV": 1.241, "slab_gap_eV": 3.111, "highest_filled_state_shares": {"Si": 0.0, "O": 0.95, "Hf": 0.05, "P": 0.0, "Li": 0.0}, "lowest_empty_state_shares": {"Si": 0.31, "O": 0.66, "Hf": 0.0, "P": 0.0, "Li": 0.02}, "threshold_shift_V": -3.107, "largest_force_left_eV_per_angstrom": 1.212, "dopants": {"Li": {"effective_coordination_number": 2.89, "oxygen_bond_angstrom": 1.995, "share_of_its_oxygens_on_Si": 0.29, "share_of_its_oxygens_on_Hf": 0.43}, "P": {"effective_coordination_number": 3.82, "oxygen_bond_angstrom": 1.535, "share_of_its_oxygens_on_Si": 0.41, "share_of_its_oxygens_on_Hf": 0.27}}, "Si_O_Si_bridges": 43, "oxygens_on_one_Si": 10, "O_O_bonds": 0}, "structure_from_the_learned_potentials": {"cell_angstrom": [10.5, 10.5, 30.0], "elements": "Si O O O O Si O Si O O O O O O O O Si O O O O Si Si O Si Si Si Si O O O O O O O O O Si O O O Si Si O O O Si O Si Si Si Si O O Si O O O O O O O Si Si O O Si Si O Si O O O O O O O Hf O O O O O O Hf Hf Hf Hf Hf Hf Hf O O Hf Hf Hf Hf Hf Hf Hf Hf Hf Hf O O O O O Hf O O O Hf O O Hf O O O O O O O O O O O O O Hf O O Hf O O O O O Hf O O O O O O P O O O O P Li O O O O O O P P P O O O O O P Li", "tags": "000001100110010111111111100010001000000110111110011101001001010011111110221112121112121112222121111112212212211121221112221222122211222211122112111111111111111111111111", "positions_angstrom": [[9.438, 1.567, 7.523], [3.667, 6.087, 7.682], [10.252, 8.343, 5.902], [7.912, 2.169, 7.676], [0.241, 3.894, 8.804], [2.26, 9.567, 13.791], [9.648, 2.111, 12.612], [0.986, 3.529, 7.43], [6.335, 0.138, 7.437], [4.966, 6.965, 14.395], [5.328, 1.242, 11.941], [3.45, 8.221, 9.205], [4.907, 9.695, 5.545], [1.216, 1.929, 11.164], [9.073, 8.654, 8.401], [3.92, 1.594, 14.524], [0.716, 2.464, 12.664], [7.714, 1.571, 10.924], [3.694, 3.622, 9.982], [8.64, 9.844, 15.349], [10.257, 8.034, 10.867], [6.261, 8.147, 10.696], [10.159, 9.209, 11.987], [1.126, 6.669, 12.883], [10.069, 4.896, 9.844], [6.342, 1.71, 7.792], [2.511, 9.424, 8.615], [1.383, 8.343, 6.106], [2.143, 10.33, 15.196], [2.467, 2.821, 7.553], [5.47, 8.047, 7.486], [5.261, 2.635, 6.976], [9.04, 3.962, 10.706], [9.355, 0.16, 6.742], [1.267, 4.969, 6.756], [10.402, 2.577, 6.667], [9.43, 6.233, 9.142], [3.481, 10.419, 5.957], [10.253, 1.352, 8.917], [1.864, 10.429, 9.692], [5.471, 7.006, 9.808], [2.72, 5.62, 6.436], [6.307, 4.343, 13.09], [0.832, 5.488, 10.637], [6.156, 9.754, 10.399], [8.868, 9.107, 12.961], [4.069, 1.286, 12.95], [7.583, 8.795, 6.157], [6.082, 9.27, 6.622], [6.272, 0.869, 10.695], [8.497, 2.77, 11.705], [9.164, 7.706, 9.709], [2.229, 6.995, 5.672], [9.974, 10.472, 11.003], [9.071, 9.065, 6.813], [2.196, 9.582, 5.387], [3.311, 10.347, 12.779], [1.453, 8.596, 7.712], [3.56, 4.339, 5.769], [7.791, 7.749, 10.541], [3.37, 10.364, 7.597], [0.939, 9.468, 12.877], [4.518, 7.212, 8.494], [3.714, 2.834, 6.456], [1.387, 1.863, 13.967], [0.86, 4.053, 12.775], [2.404, 1.437, 15.187], [1.478, 5.339, 12.08], [7.564, 3.451, 12.799], [0.561, 0.808, 10.193], [5.732, 1.65, 9.331], [3.457, 1.497, 5.526], [0.334, 9.878, 22.587], [3.839, 2.104, 22.795], [3.103, 5.152, 11.912], [2.111, 8.845, 20.966], [5.942, 0.504, 20.054], [7.338, 0.632, 24.175], [5.886, 5.555, 19.867], [7.333, 9.877, 22.588], [5.695, 2.506, 16.474], [9.572, 0.541, 17.338], [2.083, 3.713, 20.953], [5.585, 7.038, 24.606], [7.33, 4.172, 20.295], [3.837, 0.63, 24.174], [3.892, 6.503, 16.173], [7.42, 9.777, 20.527], [2.113, 7.627, 19.143], [2.086, 8.469, 23.071], [9.086, 3.222, 23.091], [9.084, 4.596, 24.56], [2.087, 1.782, 24.611], [9.29, 7.454, 19.185], [5.586, 8.468, 23.071], [0.361, 10.101, 20.483], [2.282, 2.313, 18.572], [6.0, 1.458, 18.18], [5.379, 7.406, 19.275], [3.996, 4.576, 20.449], [3.892, 10.252, 20.317], [7.335, 5.888, 24.186], [3.835, 5.889, 24.185], [5.47, 8.718, 20.994], [9.085, 7.037, 24.606], [5.584, 9.843, 24.538], [7.315, 8.118, 19.36], [2.084, 4.596, 24.56], [5.587, 3.22, 23.092], [7.148, 10.417, 17.404], [3.551, 6.478, 20.007], [3.524, 3.777, 18.746], [0.335, 5.888, 24.184], [5.444, 3.794, 14.302], [3.834, 4.628, 22.606], [0.337, 0.632, 24.174], [9.04, 0.429, 20.138], [5.36, 4.263, 11.744], [0.42, 8.814, 18.966], [0.335, 4.63, 22.604], [5.585, 4.596, 24.559], [7.336, 4.63, 22.605], [3.832, 8.882, 18.954], [0.336, 2.106, 22.796], [9.089, 9.841, 24.539], [2.084, 7.038, 24.604], [4.043, 1.122, 18.672], [3.836, 7.352, 22.789], [0.335, 7.351, 22.787], [9.086, 8.467, 23.071], [8.744, 5.543, 19.642], [9.099, 3.366, 21.022], [2.088, 3.22, 23.091], [9.087, 1.78, 24.613], [7.335, 7.351, 22.788], [7.338, 2.106, 22.797], [0.426, 3.114, 18.879], [7.278, 2.772, 18.881], [0.2, 4.426, 20.331], [5.589, 1.781, 24.613], [2.087, 9.843, 24.539], [0.625, 6.295, 19.627], [9.239, 8.487, 20.959], [3.831, 9.877, 22.586], [5.538, 3.335, 21.022], [5.746, 3.934, 15.911], [4.439, 4.62, 16.362], [1.941, 0.798, 20.044], [5.818, 7.956, 12.27], [2.437, 7.092, 17.305], [6.17, 7.206, 13.585], [3.477, 1.987, 9.242], [2.61, 8.049, 14.249], [2.263, 5.753, 14.909], [7.0, 4.685, 16.06], [5.278, 7.217, 17.341], [8.866, 8.54, 17.417], [6.86, 5.89, 13.16], [1.43, 6.928, 14.439], [3.887, 3.9, 11.418], [8.6, 9.974, 16.995], [7.239, 8.011, 14.382], [0.233, 7.428, 15.101], [3.419, 2.716, 12.321], [6.819, 10.42, 13.663], [2.182, 2.098, 16.592], [7.849, 9.479, 14.084], [9.27, 1.91, 18.729]]}, "structure_after_r2SCAN": {"cell_angstrom": [10.5, 10.5, 30.0], "elements": "Si O O O O Si O Si O O O O O O O O Si O O O O Si Si O Si Si Si Si O O O O O O O O O Si O O O Si Si O O O Si O Si Si Si Si O O Si O O O O O O O Si Si O O Si Si O Si O O O O O O O Hf O O O O O O Hf Hf Hf Hf Hf Hf Hf O O Hf Hf Hf Hf Hf Hf Hf Hf Hf Hf O O O O O Hf O O O Hf O O Hf O O O O O O O O O O O O O Hf O O Hf O O O O O Hf O O O O O O P O O O O P Li O O O O O O P P P O O O O O P Li", "tags": "000001100110010111111111100010001000000110111110011101001001010011111110221112121112121112222121111112212212211121221112221222122211222211122112111111111111111111111111", "positions_angstrom": [[9.438, 1.567, 7.523], [3.667, 6.087, 7.682], [10.252, 8.343, 5.902], [7.912, 2.169, 7.676], [0.241, 3.894, 8.804], [2.473, 9.64, 13.479], [9.644, 2.114, 12.611], [0.986, 3.529, 7.43], [6.335, 0.138, 7.437], [5.098, 6.992, 14.454], [5.496, 1.432, 11.942], [3.45, 8.221, 9.205], [4.907, 9.695, 5.545], [1.19, 1.874, 11.169], [9.073, 8.654, 8.401], [3.972, 1.684, 14.404], [0.72, 2.42, 12.677], [7.798, 1.645, 10.774], [3.833, 3.955, 9.92], [8.666, 10.031, 15.226], [10.371, 8.015, 10.773], [6.286, 8.204, 10.7], [10.283, 9.167, 11.916], [1.039, 6.603, 12.999], [10.096, 4.913, 9.857], [6.342, 1.71, 7.792], [2.511, 9.424, 8.615], [1.383, 8.343, 6.106], [2.42, 10.244, 14.969], [2.467, 2.821, 7.553], [5.47, 8.047, 7.486], [5.261, 2.635, 6.976], [9.083, 3.991, 10.714], [9.355, 0.16, 6.742], [1.267, 4.969, 6.756], [10.402, 2.577, 6.667], [9.43, 6.233, 9.142], [3.481, 10.419, 5.957], [10.253, 1.352, 8.917], [1.8, 10.373, 9.686], [5.512, 7.061, 9.792], [2.72, 5.62, 6.436], [6.405, 4.456, 13.155], [0.849, 5.491, 10.667], [6.171, 9.809, 10.382], [9.222, 8.797, 13.084], [4.158, 1.475, 12.83], [7.583, 8.795, 6.157], [6.082, 9.27, 6.622], [6.355, 0.916, 10.699], [8.52, 2.793, 11.683], [9.188, 7.71, 9.709], [2.229, 6.995, 5.672], [9.873, 10.422, 10.964], [9.071, 9.065, 6.813], [2.196, 9.582, 5.387], [3.448, 10.547, 12.511], [1.453, 8.596, 7.712], [3.56, 4.339, 5.769], [7.835, 7.823, 10.573], [3.37, 10.364, 7.597], [1.122, 9.638, 12.601], [4.518, 7.212, 8.494], [3.714, 2.834, 6.456], [1.408, 1.799, 13.962], [0.934, 4.0, 12.78], [2.51, 1.366, 15.121], [1.474, 5.337, 12.128], [7.558, 3.475, 12.732], [0.516, 0.761, 10.205], [5.723, 1.666, 9.323], [3.457, 1.497, 5.526], [0.675, 10.033, 22.492], [4.18, 2.259, 22.7], [3.107, 5.291, 11.94], [2.456, 9.004, 20.866], [6.288, 0.645, 19.957], [7.678, 0.787, 24.081], [6.213, 5.7, 19.783], [7.674, 10.033, 22.494], [6.117, 2.363, 16.185], [9.843, 0.66, 17.146], [2.415, 3.816, 20.855], [5.926, 7.194, 24.512], [7.66, 4.328, 20.214], [4.178, 0.786, 24.08], [4.22, 6.357, 16.292], [7.77, 9.918, 20.432], [2.434, 7.747, 19.115], [2.426, 8.624, 22.977], [9.427, 3.378, 22.996], [9.425, 4.752, 24.466], [2.428, 1.937, 24.516], [9.614, 7.586, 19.087], [5.927, 8.624, 22.976], [0.68, 10.232, 20.391], [2.576, 2.449, 18.516], [6.32, 1.592, 18.125], [5.716, 7.55, 19.219], [4.321, 4.717, 20.367], [4.212, 10.383, 20.238], [7.676, 6.044, 24.091], [4.176, 6.044, 24.09], [5.803, 8.877, 20.888], [9.426, 7.193, 24.512], [5.925, 9.998, 24.444], [7.656, 8.252, 19.274], [2.424, 4.752, 24.465], [5.928, 3.376, 22.997], [7.436, 10.506, 17.408], [3.903, 6.639, 19.991], [3.766, 3.976, 18.64], [0.676, 6.043, 24.09], [5.284, 3.75, 14.101], [4.175, 4.784, 22.511], [0.678, 0.787, 24.08], [9.379, 0.569, 20.012], [5.428, 4.524, 11.763], [0.75, 8.943, 18.866], [0.676, 4.785, 22.51], [5.926, 4.752, 24.465], [7.677, 4.786, 22.51], [4.157, 9.025, 18.85], [0.677, 2.262, 22.701], [9.43, 9.996, 24.445], [2.425, 7.193, 24.51], [4.371, 1.315, 18.618], [4.177, 7.507, 22.695], [0.676, 7.507, 22.693], [9.427, 8.623, 22.977], [9.069, 5.679, 19.503], [9.425, 3.518, 20.917], [2.429, 3.376, 22.996], [9.428, 1.936, 24.518], [7.676, 7.507, 22.694], [7.679, 2.262, 22.702], [0.735, 3.263, 18.779], [7.551, 2.975, 18.727], [0.537, 4.563, 20.26], [5.93, 1.936, 24.519], [2.428, 9.999, 24.445], [0.944, 6.449, 19.615], [9.574, 8.635, 20.855], [4.172, 10.032, 22.492], [5.868, 3.474, 20.909], [6.0, 3.76, 15.594], [4.926, 4.506, 16.425], [2.255, 0.929, 19.947], [5.803, 8.024, 12.264], [2.762, 6.996, 17.338], [6.233, 7.298, 13.574], [3.704, 2.244, 9.364], [2.915, 8.091, 13.578], [2.663, 5.969, 14.805], [7.277, 4.491, 15.219], [5.617, 7.26, 17.272], [9.171, 8.655, 17.253], [6.963, 6.02, 13.105], [1.826, 7.127, 14.316], [3.991, 4.139, 11.385], [8.853, 10.091, 16.893], [7.242, 8.202, 14.345], [0.882, 7.87, 15.14], [3.491, 2.846, 12.13], [7.308, 10.444, 13.102], [2.355, 1.984, 16.552], [8.091, 9.508, 13.916], [9.606, 2.067, 18.572]]}, "run_times": ["melt and quench of 2 cells with the learned potential PET-MAD, 64 runs (168 atoms): 2,181 to 4,657 s each on 4 vCPUs (AMD EPYC, Intel Xeon).", "r²SCAN relaxation, 128 runs (168 atoms): 106 to 568 s each on 16 vCPUs (AMD EPYC, Intel Xeon).", "HSE06 single point, 4 runs (168 atoms): 390 to 736 s each on 16 vCPUs (AMD EPYC, Intel Xeon)."]}